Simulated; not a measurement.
{"formula": "Hf(AsO4)F", "space_group": "C2/m", "property": "electronic permittivity and Born charges", "method": {"name": "HSE06 perturbation theory, with the ions held, on the structure from r²SCAN", "program": "dft", "known_error": "In our tests of HSE06 on 19 crystals without moments, the electronic permittivity was typically 2% from the measured one, and at worst 35% too low."}, "notes": ["The indices and the reflectance, at normal incidence, hold well below the gap and above the vibrations, and the polarisability is by Clausius and Mossotti's relation. A single permittivity is a mean over directions, and the single index and the reflectance follow from the mean electronic permittivity. The principal indices are listed lowest first, and the birefringence is their spread.", "Tensors have x along a and y in the plane of a and b, and a Born tensor is that of the atom at its site's listed position, with a row for each direction of the field. An element's sites are numbered in the structure's order.", "The structure's stability wasn't tested in HSE06.", "The values leave out spin–orbit coupling.", "The remaining notes are on the crystal's structure and ground state.", "The gap in r²SCAN is typically 20 to 30% too narrow, by our tests."], "values": {"electronic_permittivity": 3.19, "refractive_index": 1.78, "principal_refractive_indices": [1.758, 1.784, 1.811], "birefringence": 0.052, "reflectance_below_the_gap": 0.079, "electronic_polarisability_Å3_per_formula_unit": 9.01, "electronic_permittivity_tensor": [[3.19, 0, -0.01], [0, 3.09, 0], [-0.01, 0, 3.28]], "born_charges_e": [{"site": "Hf", "mean": 5.41, "tensor": [[5.46, 0, 0.74], [0, 5.48, 0], [0.01, 0, 5.27]]}, {"site": "As", "mean": 3.99, "tensor": [[4.04, 0, -0.49], [0, 3.61, 0], [0.21, 0, 4.31]]}, {"site": "O1", "mean": -1.88, "tensor": [[-1.05, 0, 0.17], [0, -1.1, 0], [-0.01, 0, -3.48]]}, {"site": "O2", "mean": -1.99, "tensor": [[-3.5, 0, -0.78], [0, -1.0, 0], [-0.58, 0, -1.47]]}, {"site": "O3", "mean": -2.1, "tensor": [[-1.47, 0.44, 0.48], [0.37, -3.11, -0.35], [0.5, -0.13, -1.71]]}, {"site": "F", "mean": -1.34, "tensor": [[-2.02, 0, -0.59], [0, -0.77, 0], [-0.63, 0, -1.21]]}]}, "structure": {"cell": {"a": 8.796, "b": 6.658, "c": 6.416, "beta": 107.49}, "sites": [["Hf", "4i", 0.2153, 0, 0.1179], ["As", "4i", 0.3503, 0, 0.7064], ["O", "4i", 0.2308, 0, 0.4533], ["O", "4i", 0.4565, 0, 0.2644], ["O", "8j", 0.1962, 0.3142, 0.1401], ["F", "4i", 0.0239, 0, 0.8335]], "relaxed_in": "r²SCAN", "starting_structure": "a calculated one from the Alexandria database"}, "ground_state": {"method": "r²SCAN", "program": "dft", "energy_above_hull_meV_per_atom": 0, "magnetic_order": "none"}, "run_times": {"this_property": ["HSE06 single point (14 atoms, 18 k-points): 5 s on 16 vCPUs (AMD EPYC).", "HSE06 DFPT permittivity and Born charges with their ground state (14 atoms, 18 k-points, further k-points of its own for the field's response): 35 s on 16 vCPUs (AMD EPYC).", "Together these used 11 vCPU-minutes."]}}